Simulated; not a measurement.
{"formula": "Ti3Cu", "space_group": "P4/mmm", "property": "Bader charges", "method": {"name": "r²SCAN, with Bader's analysis of the density", "program": "our DFT code", "known_error": "In our tests on over 100 crystals, our DFT code's and VASP's mean charges of an element differed by 0.01 e in the median, and by about 0.3 e at most, in perchlorates, where our DFT code's match a calculation with all the electrons."}, "notes": ["A Bader charge is not an oxidation state: in a salt it's usually smaller, and in an alloy it also counts how the atoms share the space.", "Our own script averages the atoms' charges, and gives any maximum of the density on a bond between two like atoms of a non-metal or metalloid to those atoms.", "Electrons between the atoms, as in an electride, count as an atom's unless the density has a maximum there."], "structure": {"cell": {"a": 2.885, "c": 7.535}, "sites": [["Ti", "1a", 0, 0, 0], ["Ti", "2h", 0.5, 0.5, 0.267], ["Cu", "1b", 0, 0, 0.5]], "relaxed_in": "r²SCAN", "starting_structure": "a calculated one from the Alexandria database"}, "values": {"mean_charges_e": {"Ti": 0.4, "Cu": -1.19}, "mean_basin_volumes_Å3": {"Ti": 14.9, "Cu": 18.0}}, "ground_state": {"method": "r²SCAN", "program": "our DFT code", "energy_above_hull_meV_per_atom": 37, "magnetic_order": "none"}, "run_times": {"this_property": ["Our DFT code, r²SCAN single point with Bader charges (4 atoms, 3,380 k-points): 21 s on 4 vCPUs (AMD EPYC)."]}}